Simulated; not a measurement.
{"formula": "InGa2Bi2", "space_group": "P4/mbm", "property": "Bader charges", "method": {"name": "r²SCAN+rVV10, with Bader's analysis of the density", "program": "our DFT code", "known_error": "In our tests on over 100 crystals, our DFT code's and VASP's mean charges of an element differed by 0.01 e in the median, and by about 0.3 e at most, in perchlorates, where our DFT code's match a calculation with all the electrons."}, "notes": ["A Bader charge is not an oxidation state: in a salt it's usually smaller, and in an alloy it also counts how the atoms share the space.", "Our own script averages the atoms' charges, and gives any maximum of the density on a bond between two like atoms of a non-metal or metalloid to those atoms.", "Electrons between the atoms, as in an electride, count as an atom's unless the density has a maximum there.", "The values leave out spin–orbit coupling."], "structure": {"cell": {"a": 8.178, "c": 3.819}, "sites": [["In", "2a", 0, 0, 0], ["Ga", "4g", 0.1303, 0.6303, 0], ["Bi", "4h", 0.3398, 0.8398, 0.5]], "relaxed_in": "r²SCAN+rVV10", "starting_structure": "a calculated one from the Alexandria database"}, "values": {"mean_charges_e": {"In": 0.25, "Ga": -0.02, "Bi": -0.1}, "mean_basin_volumes_Å3": {"In": 27.0, "Ga": 20.1, "Bi": 30.3}}, "ground_state": {"method": "r²SCAN+rVV10", "program": "our DFT code", "energy_above_hull_meV_per_atom": 174, "magnetic_order": "none"}, "run_times": {"this_property": ["Our DFT code, r²SCAN+rVV10 single point with Bader charges (10 atoms, 350 k-points): 16 s on 4 vCPUs (AMD EPYC)."]}}